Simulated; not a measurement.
{"formula": "InP", "space_group": "F-43m", "property": "vacancy", "of": {"defect": "In vacancy", "ends_as": "P on In's site beside a vacancy of P", "charge": 0}, "method": {"name": "r²SCAN+rVV10 supercell, relaxed in a fixed cell", "program": "dft", "known_error": "In 25 pure metals the vacancy's energy was 0.3 eV from the measured one on average and up to 1.1 eV off, and five vacancies other than O's in compounds with a gap were 0.2 to 1.1 eV too low; no alloy or metallic compound was checked, and of magnetic compounds only two oxides, whose O vacancies were 0.3 and 0.9 eV too high."}, "notes": ["It is in a supercell of 64 atoms that repeats every 11.8 Å.", "In the compound the chemical potential of In is at most its element's, and wherever it is lower, the vacancy costs less by as much.", "Only the neutral defect was calculated, though in a crystal with a gap a charged one may cost less."], "caution": "Some of these results are doubtful; see the notes after them.", "values": {"formation_energy_with_its_atom_put_in_its_element_eV": 3.99, "the_same_with_no_atom_moved_eV": 5.08, "element_as": "fcc In (space group Fm-3m)", "change_of_net_moment_muB": null}, "structure": {"cell": {"a": 5.886}, "sites": [["In", "4a", 0, 0, 0], ["P", "4c", 0.25, 0.25, 0.25]], "relaxed_in": "r²SCAN+rVV10", "starting_structure": "a measured one from the Crystallography Open Database"}, "ground_state": {"method": "r²SCAN+rVV10", "program": "dft", "energy_above_hull_meV_per_atom": 0, "magnetic_order": "none"}, "notes_on_the_results": {"notes": ["The energy with no atom moved is rough, since it adds the gain by relaxing as found on the relaxation's coarser k-points.", "Relaxing moves the nearest atoms: 4 P by 0.24 to 2.50 Å inwards. One P atom moves into the empty site and leaves its own, so the defect is an antisite beside a vacancy of P. The distances that shorten by 0.4 Å or more, to under 3.6 Å, are 3 P–P from 4.16 to 2.28 Å and 2 In–In from 4.16 to 3.23 Å.", "It has no moment in this cell, where both spins share an odd number of electrons equally, though a lone vacancy would have at least one unpaired. The crystal's gap in r²SCAN+rVV10 is 1.06 eV, and the vacancy leaves 1.0 electrons in levels about 0.1 eV under the conduction band. In so small a cell, the vacancy's energy can lie 0.5 eV from a lone one's.", "The final run's finer k-points raised the vacancy's energy by 0.10 eV, which is included. A learned potential (PET-OMat) gave DFT its first guess, and found no other low minimum by pushing the atoms around this vacancy. Two further starting structures for DFT had a new bond between two of the vacancy's anions, or one anion moved into the empty site. One of the second kind gave the lowest form. Such a search can miss a still lower form. Also relaxed: the same site from its first guess, 0.80 eV higher (its largest move is P's 0.25 Å).", "The remaining notes are on the crystal's structure and ground state.", "At its size, the gap in r²SCAN+rVV10 is typically 20 to 40% too narrow, by our tests, and can be under half the real one."]}, "run_times": {"this_property": ["The learned potential PET-OMat, relaxations of a supercell with a vacancy (63 atoms, 1 defect position): 44 s on 16 vCPUs (AMD EPYC).", "r²SCAN+rVV10 relaxation in a fixed cell, 4 runs (63 atoms, 4 k-points): from 18 s (5 steps) to 50 s (spin-polarised, 4 steps) on 16 vCPUs (AMD EPYC), summing to 2.1 min.", "r²SCAN+rVV10 relaxation in a fixed cell, 2 runs (4 k-points): 96 s (64 atoms, 6 steps) and 6.7 min (63 atoms, 10 steps) on 4 vCPUs (Intel Xeon).", "r²SCAN+rVV10 single point, 11 runs (63 atoms): from 19 s (4 k-points, spin-polarised) to 4.8 min (3×3×3 k-mesh) on 16 vCPUs, summing to 10 min.", "r²SCAN+rVV10 single point, 7 runs: from 4 s (2 atoms, 128 k-points) to 3.4 min (63 atoms, 4 k-points, spin-polarised) on 4 vCPUs, summing to 11 min.", "Together these used 4.8 vCPU-hours.", "Its runs, timed or not, include those on the perfect crystal, but not any shared ones behind its element's energy."]}}